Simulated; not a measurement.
{"formula": "CaCoGe2O6", "space_group": "C2/c", "property": "relaxed structure and formation energy", "method": {"name": "r²SCAN+U (U = 2.3 eV on Co)", "program": "dft", "known_error": "On oxides and halides with a U in our tests, it missed measured formation enthalpies by 0.03 eV per atom and volumes by 1% on average. Its competing phases and elements may have used one too. Put on one zero, their energies agreed within 0.13 meV per atom in nine of ten, but about one magnetic run in fifty ended in another state."}, "notes": ["A learned potential took the relaxation's first steps, and DFT finished it. No distortion of lower symmetry was looked for, except any that an order of spins or orbitals brings, so the crystal may be unstable against one.", "The hull is built from a list of measured and predicted phases of these elements, in the same method. Most of those were relaxed by a learned potential and then loosely by DFT, which in a few left the potential's cell as it was.", "The energies of the metals with a U, and of O₂, F₂ and Cl₂, each have a shift that is fitted to measured formation enthalpies.", "A label such as O1 counts that element's sites, in the structure's order.", "The formation energy is relative to fcc Ca, Co's fitted energy, diamond Ge and O₂'s fitted energy.", "The relaxed crystal is itself among the listed phases, one from the Materials Project.", "Its gap is called direct or indirect in the zone of the magnetic cell, which is twice as large as the crystal's primitive cell and folds its bands.", "In our tests on oxides, the gap in r²SCAN with a U missed measured ones by 0.5 eV on average, and was about as often too wide as too narrow.", "r²SCAN+U can choose the wrong magnetic order, or give one to a crystal that really has none."], "caution": "Some of these results are doubtful; see the notes after them.", "structure": {"cell": {"a": 10.163, "b": 8.946, "c": 5.452, "beta": 105.04}, "sites": [["Ca", "4e", 0, 0.1964, 0.25], ["Co", "4e", 0, 0.5907, 0.25], ["Ge", "8f", 0.2154, 0.0984, 0.7717], ["O", "8f", 0.1089, 0.4072, 0.1362], ["O", "8f", 0.1367, 0.2631, 0.6553], ["O", "8f", 0.1413, 0.0293, 0.0144]], "relaxed_in": "r²SCAN+U (U = 2.3 eV on Co)", "before_relaxation": {"source": "a calculated one from the Materials Project", "space_group": "C2/c", "cell": {"a": 10.295, "b": 9.059, "c": 5.507, "beta": 105.3}, "sites": [["Ca", "4e", 0, 0.1968, 0.25], ["Co", "4e", 0, 0.5913, 0.25], ["Ge", "8f", 0.2155, 0.0988, 0.7744], ["O", "8f", 0.1084, 0.4075, 0.1345], ["O", "8f", 0.1356, 0.2622, 0.6552], ["O", "8f", 0.1411, 0.0301, 0.017]]}}, "values": {"formation_energy_eV_per_atom": -2.163, "energy_above_hull_meV_per_atom": 0, "band_gap_eV": 2.62, "gap_is_direct": true, "least_direct_gap_eV": 2.62, "density_g_per_cm3": 4.72, "volume_Å3_per_atom": 11.97, "magnetic_order": "antiferromagnetic", "kind_of_order_is_decided_in_this_method": true, "net_moment_μB_per_formula_unit": 0.0, "dimensions_of_bonding": 3, "is_polar": false, "nearest_neighbours_Å": {"Ge–O": 1.72, "Co–O": 2.07, "Ca–O": 2.35}, "neighbours": {"Ca": "8 O at 2.35 to 2.67 Å", "Co": "6 O (2 at 2.07, 2 at 2.11 and 2 at 2.16 Å) [CoO₆ octahedron, angles 81 to 102°]", "Ge": "4 O at 1.72 to 1.81 Å [GeO₄ tetrahedron, angles 101 to 119°]", "O1": "1 Ge at 1.73 Å, 2 Co at 2.11 and 2.16 Å and 1 Ca at 2.35 Å", "O2": "1 Ge at 1.72 Å, 1 Co at 2.07 Å (Ge–O–Co 137°) and 1 Ca at 2.36 Å", "O3": "2 Ge at 1.79 and 1.81 Å (128° apart) and 2 Ca at 2.63 and 2.67 Å"}, "shortest_distances_of_other_pairs_Å": {"Co–Co": 3.17, "Ca–Ge": 3.23, "Ge–Ge": 3.24, "Ca–Co": 3.33, "Co–Ge": 3.36}, "lowest_mixture_of_other_formulas": [{"formula": "CaGe2O5", "space_group": "Pbam", "share_of_atoms": 0.4, "formation_energy_eV_per_atom": -2.377, "structure_is_from": "the Materials Project"}, {"formula": "Co2GeO4", "space_group": "Fd-3m", "share_of_atoms": 0.35, "formation_energy_eV_per_atom": -1.586, "structure_is_from": "the Materials Project"}, {"formula": "CaGeO3", "space_group": "I4_1/a", "share_of_atoms": 0.25, "formation_energy_eV_per_atom": -2.624, "structure_is_from": "the Materials Project"}], "energy_above_that_mixture_meV_per_atom": -1}, "notes_on_the_results": {"notes": ["Through its 8 O, Ca shares edges with 2 Ca, 3 Co and 4 Ge, and corners with 4 Ge. Through its 6 O, Co shares edges with 3 Ca and 2 Co, and corners with 6 Ge. Through its 4 O, Ge shares edges with 2 Ca, and corners with 2 Ca, 3 Co and 2 Ge (Ge–O–Ge 128°).", "The CaGe₂O₅ in the mixture lies 2 meV per atom below a measured form, which is in space group P-1 (COD 8103645).", "Another structure of this formula, one from the Materials Project in space group P2_1/c, lies 18 meV per atom above the crystal.", "Occupations of the d shells' natural orbitals, out of 1 for each spin, with U = 2.3 eV on Co: Co, majority 1.00 × 3, 0.99 × 2 and minority 1.00, 0.99, 0.11 × 2, 0.03.", "The electrons with a U may settle in several states, and this is the lowest that a search found in this cell."]}, "run_times": {"relaxation_and_ground_state": ["The learned potential PET-OMat, first guess at the structure, which DFT may not use (20 atoms): 9 s on 4 vCPUs (AMD EPYC).", "r²SCAN+U single point, 10 runs: from 13 s (20 atoms, 48 k-points, spin-polarised) to 85 s (40 atoms, 90 k-points, spin-polarised) on 4 vCPUs, summing to 5.2 min.", "r²SCAN+U single point, 11 runs (spin-polarised): from 7 s (40 atoms, 16 k-points, light settings) to 23 s (40 atoms, 32 k-points, light settings) on 16 vCPUs (AMD EPYC), summing to 2.9 min.", "r²SCAN+U search for the lowest filling of the orbitals, 2 runs (spin-polarised, light settings): 14 s (40 atoms, 6 k-points) and 1.8 min (20 atoms, 12 k-points) on 4 vCPUs.", "r²SCAN+U relaxation (20 atoms, 45 k-points, spin-polarised, 5 steps): 32 s on 4 vCPUs (Intel Xeon 6975P-C).", "r²SCAN+U single point with band energies (40 atoms, 90 k-points, bands at 58 k-points, spin-polarised): 50 s on 16 vCPUs (AMD EPYC).", "r²SCAN+U single point with band energies (40 atoms, 90 k-points, bands at 11 k-points, spin-polarised): 91 s on 4 vCPUs (Intel Xeon Gold 6455B).", "Together these used 98 vCPU-minutes."]}}